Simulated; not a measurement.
{"material": "amorphous Al₅₇Zn₃₇Si₆ oxide", "family": "silicate glasses and oxynitrides", "design": {"base": "Al", "second": "Si", "second_percent": 6, "third": "Zn", "third_percent": 37, "fourth": null, "fourth_percent": 0, "nitrogen": 0}, "nominal_atomic_percent": {"Al": 24.31, "O": 57.36, "Si": 2.56, "Zn": 15.78}, "method": "The learned potential PET-MAD-S 1.6 cooled 6 melts of about 99 atoms (starting temperature 3100 to 3500 K) at 68 to 76 K/ps, with its pressure corrected to DFT's, to 45% of their starting temperature, and then to 300 K in a few ps. r²SCAN+rVV10 then relaxed each glass's atoms and volume at 0 K. Springs kept the hot anions from pairing. So fast a quench leaves more disorder than a real glass has, and the composition may really crystallise or unmix. VASP then calculated the cells in r²SCAN+rVV10 at one k-point, without spin. A cell counts as relaxed if no force is over 0.15 eV/Å. A learned potential proposes how the ions follow a strain or a field, and directions in which it slides are pinned. That can leave one cell's modulus a fifth too high. The moduli are Voigt's averages, an upper bound. Neighbours are counted within 1.32 times the cation's usual distance to its three nearest anions, and their means are over the cations. The mean bond length averages each kind of bond's median. The formation energy is from the elements' crystals and molecules, whose runs had their own cutoff and k-meshes, with no correction. The electrons' responses are plain r²SCAN's. The spectrum is of independent electrons on a finer mesh, with the empty bands raised by HSE06's shift. Tauc's line is fitted where α is 30,000 to 200,000 per cm, and no gap is given where it ends well below the cells' lowest transitions. The index is at 633 nm, from ε∞ in a finite field, with that spectrum's dispersion.", "check_against_measurements": {"summary": "Against measurements on dense films and bulk glasses of oxides and oxynitrides, this method's mean error, and its root-mean-square error in a change, were: density 1% low and 5% (45 cases); Young's modulus 18% low and 21% (29 cases); index 1% high and 3% (34 cases); dielectric constant κ 3% low and 37% (76 cases); Tauc gap 13% low and 23% (31 cases, and 1 with no value). Over amorphous materials of all sorts, they were 1% high and 2% for 50 bond lengths, and 1% high and 13% for 53 coordination numbers. No formation energy or thermal conductivity was compared.", "properties": {"density": {"bar": "met", "least_change_taken_as_resolved": "12%"}, "Young's modulus": {"bar": "missed, with an error in a change of 21% (23% among films), against a bar of 11% and 64% for predicting no change", "least_change_taken_as_resolved": "26%"}, "refractive index": {"bar": "missed, with an error in a change of 4.1% among films, against a bar of 3.5% and 19% for predicting no change", "least_change_taken_as_resolved": "7%"}, "dielectric constant κ": {"bar": "missed, with an error in a change of 37% (45% among films), against a bar of 15% and 90% for predicting no change", "least_change_taken_as_resolved": "45%"}, "Tauc gap": {"bar": "missed, with an error in a change of 23%, against a bar of 9% and 39% for predicting no change", "least_change_taken_as_resolved": "26%"}, "mean bond length": {"bar": "missed, with an error in a change of 2.7% among films, against a bar of 2% and 22% for predicting no change", "least_change_taken_as_resolved": "4%"}, "mean coordination number": {"bar": "missed, with an error in a change of 13% (15% among films), against a bar of 10% and 69% for predicting no change", "least_change_taken_as_resolved": "17%"}}}, "density_g_per_cm3": {"mean": 3.846, "standard_error": 0.042, "cells": 6}, "youngs_modulus_gpa": {"mean": 122.17, "standard_error": 5.764, "cells": 6}, "refractive_index": {"mean": 1.74, "standard_error": 0.009, "cells": 4}, "static_dielectric_constant": {"mean": 9.465, "standard_error": 0.366, "cells": 4}, "mean_coordination": {"mean": 4.348, "standard_error": 0.062, "cells": 6}, "mean_bond_length_angstrom": {"mean": 1.858, "standard_error": 0.006, "cells": 6}, "formation_energy_ev_per_atom": {"mean": -2.667, "standard_error": 0.01, "cells": 6}, "reuss_lower_bound_on_youngs_modulus_gpa": 113.532, "neighbours": {"Al": {"O": {"number": 4.417, "median_distance_angstrom": 1.789}}, "O": {"Al": {"number": 1.871, "median_distance_angstrom": 1.789}, "Si": {"number": 0.176, "median_distance_angstrom": 1.633}, "Zn": {"number": 1.188, "median_distance_angstrom": 1.998}}, "Si": {"O": {"number": 4.0, "median_distance_angstrom": 1.633}}, "Zn": {"O": {"number": 4.298, "median_distance_angstrom": 1.998}}}, "notes_on_the_results": {"remarks": ["HSE06's highest filled and lowest empty levels at Γ, which may be a defect's, lie 4.32, 4.06, 4.49, 3.84 eV apart in the cells. It puts the six levels on each side of the gap 1.30 eV further apart, on average, than r²SCAN does.", "No Tauc gap is given, since the fitted line ends below the cells' lowest transitions.", "The cells' own indices are 1.722, 1.727, 1.746, 1.763, and those cells' mean density is 3.852 g/cm³."]}, "run_times": ["melt and quench on the learned potential PET-MAD-S 1.6 (with VASP's single points, to correct its pressure), 6 runs (98 to 101 atoms): 2,015 to 3,957 s each on 16 vCPUs (AMD EPYC, Intel Xeon).", "r²SCAN+rVV10 relaxation in VASP, 6 runs (98 to 101 atoms): 427 to 2,318 s each on 16 vCPUs (AMD EPYC, Intel Xeon).", "r²SCAN response to a field in VASP, 4 runs (98 to 101 atoms): 960 to 1,525 s each on 16 vCPUs (AMD EPYC, Intel Xeon).", "r²SCAN+rVV10 force constants in VASP, 4 runs (98 to 101 atoms): 997 to 1,490 s each on 16 vCPUs (AMD EPYC, Intel Xeon).", "r²SCAN+rVV10 elastic constants in VASP, 6 runs (98 to 101 atoms): 1,353 to 2,378 s each on 16 vCPUs (AMD EPYC, Intel Xeon).", "HSE06 levels in VASP, 4 runs (98 to 101 atoms): 117 to 262 s each on 16 vCPUs (AMD EPYC, Intel Xeon).", "r²SCAN optical spectrum in VASP, 4 runs (98 to 101 atoms): 1,222 to 1,368 s each on 16 vCPUs (AMD EPYC)."]}